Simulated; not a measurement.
{"formula": "Ru", "space_group": "P6_3/mmc", "property": "the elastic constants, and the bulk, shear and Young's moduli", "method": {"name": "small strains, starting from the crystal as relaxed in rev-vdW-DF2", "program": "VASP 6.6.1", "run_in": "rev-vdW-DF2", "as_run": ["VASP strained the relaxed crystal, in rev-vdW-DF2."], "in_general": "The cell is strained slightly along each independent direction, its atoms are relaxed, and the elastic constants are read from the stresses, in the ground state's own method and magnetic order. The moduli are Hill's means for a dense polycrystal at 0 K. They say how a perfect crystal gives at first, and nothing of when it yields or breaks. Our DFT code, VASP or ABINIT gives the forces and stresses, and our own scripts fit the constants to them. Outside our DFT code they also relax the atoms, and they correct VASP's stress for its cutoff."}, "notes": ["VASP strained the relaxed crystal, in rev-vdW-DF2."], "structure": {"cell": {"a": 2.709, "c": 4.273}, "sites": [["Ru", "2c", "1/3", "2/3", 0.25]], "relaxed_in": "rev-vdW-DF2", "starting_structure": "a measured one from the Crystallography Open Database"}, "values": {"bulk_modulus_in_GPa": 328, "shear_modulus_in_GPa": 203, "Young's_modulus_in_GPa": 506}, "notes_on_the_results": {"notes": ["Elastic constants in GPa (atoms relaxed under strains of about 2%, x along a and y in the plane of a and b): C₁₁ = 592, C₁₂ = 192, C₁₃ = 180, C₃₃ = 668, C₄₄ = 193.", "A polycrystal, by Hill's mean: bulk modulus 328 GPa, shear modulus 203 GPa, Young's modulus 506 GPa, Poisson's ratio 0.24."]}, "run_times": {"this_calculation": ["The learned potential PET-OMat, finite-difference Hessian to precondition DFT's relaxation, 4 runs (2 atoms): 1 to 12 s each on 4 vCPUs (AMD EPYC), summing to 25 s.", "VASP, rev-vdW-DF2 relaxation in a fixed cell for the elastic constants, 4 runs (2 atoms, 17,100 k-points): from 42 s (1 step) to 14 min (2 steps) on 16 vCPUs (AMD EPYC), summing to 26 min.", "Together these used 7.0 vCPU-hours."]}}